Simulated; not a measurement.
{"formula": "Lu2Sn2O7", "space_group": "Fd-3m", "property": "barrier to an ion's migration", "of": {"ion": "O", "charge": -2, "mechanism": "vacancy", "path": "the easiest"}, "method": {"name": "HSE06 in a supercell, on paths from nudged elastic bands in the learned potential PET-MAD", "program": "The DFT code, with UPET 0.3.1 and ASE 3.30 for the paths", "known_error": "In our tests on 21 barriers of charged defects in insulators, nearly all of them vacancies, HSE06 missed the measured one by 0.16 eV on average and was too low in 17, where r²SCAN missed by 0.13 eV."}, "notes": ["The barrier is the least energy, above the lowest form of one isolated vacancy, at which the hops that were found join into an endless path. The energy to make the vacancy, its binding to other defects, and zero-point motion are left out.", "The supercell has 88 atoms and repeats every 10.3 Å, with the crystal's lattice held. The vacancy is made by removing O²⁻, against a uniform background charge, so no polaron goes with it. The lattice is r²SCAN's, and HSE06's own could give another barrier. The potential has no notion of charge, so its own energies may be those of another charge.", "The potential's own values come from structures that the learned potential PET-MAD relaxed and DFT didn't. The potential was trained on r²SCAN, and has no notion of charge.", "HSE06 samples the supercell's whole zone with one special k-point.", "Within one search, any second potential only recalculates the energies, with no atom moved, and its figures aren't given here.", "An element's sites are numbered in the order in which the structure lists them.", "Fixed settings of the search for hops, unless a run says otherwise: BFGS relaxes the defect's forms to 0.015 eV/Å or for 150 steps, whichever comes first. A band starts with 5 to 9 images between its ends, and has springs of 1 eV/Å² and the improved tangent. FIRE moves it to 0.3 eV/Å or for 25 steps, and then, with its top image climbing and looser limits for the others, to 0.04 eV/Å or for 80 steps. A band that passes a resting place is split there. A top image that hasn't settled is then moved on its own, by BFGS. A hop is given up if its ends relax to other places, if over 0.12 eV/Å is left on its top image, or if an atom jumps over 2.2 Å between images. In a larger cell BFGS relaxes each form and saddle to 0.01 eV/Å or for 110 steps, with a saddle kept from moving along its band. Any band still running 120 minutes into the search is stopped, and so is any relaxation at 180 minutes.", "Fixed settings of DFT's correction of a hop: it takes up to 10 quasi-Newton steps, which start from the potential's force constants and move no atom over 0.2 Å. They end once the next is predicted to change the energy by under 0.02 eV, or 0.06 after the last that is allowed, and that change is added. A saddle whose first forces reach 0.15 eV/Å (rms) is also tested by a step off it, if any step is left. HSE06 takes its own such steps after the semilocal functional's, from that one's geometry and force constants wherever it has settled the cell.", "The values leave out spin–orbit coupling.", "The remaining notes are on the crystal's structure and ground state.", "The gap in r²SCAN is typically 20 to 30% too narrow, by our tests."], "caution": "Some of these results are doubtful; see the notes after them.", "values": {"barrier_eV": 0.73, "path_crosses_the_crystal": "in all three directions", "hops_calculated_in_DFT": [{"between": "O2 and O2", "length_Å": 2.62, "saddle_above_the_lowest_form_eV": 0.73}], "neighbours_of_the_moving_ion": {"at_the_limiting_saddle": "1 Sn at 1.91 Å and 1 Lu at 2.09 Å", "nearest_other_atom_there": "O at 2.74 Å", "nearest_Sn_there_had_they_not_moved": "1.76 Å", "nearest_Sn_when_it_is_on_its_lattice_site": "2 at 2.04 Å"}, "by_the_learned_potential_alone": {"barrier_without_size_correction_eV": null, "energies_along_the_limiting_hop_without_size_correction_eV": [0.0, 0.67, 1.45, 1.69, 1.39, 0.57, 0.02], "limiting_hop_bows_by_Å": 0.2}}, "structure": {"origin_choice": 2, "cell": {"a": 10.3}, "sites": [["Lu", "16c", 0, 0, 0], ["Sn", "16d", 0.5, 0.5, 0.5], ["O", "8a", 0.125, 0.125, 0.125], ["O", "48f", 0.4098, 0.125, 0.125]], "relaxed_in": "r²SCAN", "starting_structure": "a calculated one from the Materials Project"}, "ground_state": {"method": "r²SCAN", "program": "dft", "energy_above_hull_meV_per_atom": 0, "magnetic_order": "none"}, "notes_on_the_results": {"notes": ["As the potential relaxes it in this supercell, without DFT, the vacancy is lowest at O2. It is 2.53 eV higher at O1.", "The barrier isn't corrected for the strain between the defect and its periodic copies, which is often worth 0.1 eV. The potential's correction, from a cell of 176 atoms (14.6 Å), wasn't applied, since the potential is too far from HSE06 here. By a sum over point charges, the charge's interaction with its copies makes the barrier too high by about 0.4 eV divided by the static permittivity, which wasn't calculated.", "For comparison, r²SCAN by the DFT code puts the limiting saddle 0.76 eV above the same form of the vacancy, in the same supercell, where HSE06 has 0.73.", "On the vacancy as r²SCAN had relaxed it, HSE06 found forces of 0.15 eV/Å (rms), and took 2 steps, which moved atoms by up to 0.03 Å. On the saddle as r²SCAN had relaxed it, HSE06 found forces of 0.12 eV/Å (rms), and took 1 step, which moved atoms by up to 0.02 Å.", "The potential's own barrier has no value, since the top of a hop that may decide the barrier changes from 1.69 to 1.01 eV between supercells of 88 and 176 atoms. Taken as they stand, its energies give 1.69 eV in this supercell.", "The search follows a limited number of forms and hops, and can miss a lower path. Of 4 candidate hops, 3 were followed to a saddle."]}, "run_times": {"this_property": ["HSE06 single point, 6 runs: from 17 s (22 atoms, 16 k-points) to 3.6 min (87 atoms, 1 k-point, charged cell) on 16 vCPUs, summing to 9.3 min.", "r²SCAN single point, 8 runs: from 6 s (22 atoms, 16 k-points) to 23 s (87 atoms, 1 k-point, charged cell) on 4 vCPUs (AMD EPYC), summing to 2.5 min.", "The learned potential PET-MAD, relaxations and nudged elastic bands for a vacancy's hops (87 atoms, at least 3 paths, minima and saddles relaxed again with 175 atoms): 4.3 min on 16 vCPUs (AMD EPYC).", "The learned potential PET-MAD, finite-difference Hessian to precondition DFT's steps, 2 runs (87 atoms): 89 to 92 s each on 4 vCPUs (AMD EPYC).", "Together these used 4.0 vCPU-hours."]}}